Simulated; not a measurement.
{"formula": "Ba3Ga2Sn4", "space_group": "C2/m", "property": "relaxed structure and formation energy", "method": {"name": "r²SCAN", "program": "dft", "known_error": "On alloys and other crystals with few anions or none in our tests, it missed measured formation enthalpies by 0.05 eV per atom and volumes by 1.5% on average. Its competing phases and elements may have used any of our builds. Put on one zero, their energies agreed within 0.13 meV per atom in nine of ten, but about one magnetic run in fifty ended in another state."}, "notes": ["A learned potential took the relaxation's first steps, and DFT finished it. No distortion of lower symmetry was looked for, except any that an order of spins or orbitals brings, so the crystal may be unstable against one.", "The values with spin–orbit coupling rest on a further run, with no atom moved. All the others leave it out.", "The hull is built from a list of measured and predicted phases of these elements, in the same method. Most of those were relaxed by a learned potential and then loosely by DFT, which in a few left the potential's cell as it was.", "The states at the Fermi level are averaged over about 0.1 eV.", "A label such as Ba1 counts that element's sites, in the structure's order.", "The formation energy is relative to bcc Ba, α-Ga and grey Sn.", "r²SCAN puts grey tin, the reference for Sn, about 0.1 eV per atom too far below white tin, the metal (against the real difference in Mehl et al., arXiv:2010.07168). So a metal's formation energy can be about 0.1 eV too high for each Sn atom, as our fit to measured intermetallics also finds, with a wide scatter. That changes its energy above the hull only where elemental Sn is a competing phase."], "structure": {"cell": {"a": 13.557, "b": 4.668, "c": 9.726, "beta": 108.8}, "sites": [["Ba", "2a", 0, 0, 0], ["Ba", "4i", 0.3862, 0, 0.3223], ["Ga", "4i", 0.2923, 0, 0.657], ["Sn", "4i", 0.1139, 0, 0.3924], ["Sn", "4i", 0.294, 0, 0.9466]], "relaxed_in": "r²SCAN", "before_relaxation": {"source": "a calculated one from the Alexandria database", "space_group": "C2/m", "cell": {"a": 13.375, "b": 4.743, "c": 9.803, "beta": 107.43}, "sites": [["Ba", "2a", 0, 0, 0], ["Ba", "4i", 0.3857, 0, 0.3171], ["Ga", "4i", 0.2918, 0, 0.6498], ["Sn", "4i", 0.1088, 0, 0.3923], ["Sn", "4i", 0.2927, 0, 0.9427]]}}, "values": {"formation_energy_eV_per_atom": -0.653, "energy_above_hull_meV_per_atom": 28, "cohesive_energy_eV_per_atom": 3.41, "band_gap_eV": 0.0, "states_at_fermi_level_per_eV_per_atom": 0.13, "unenhanced_sommerfeld_coefficient_mJ_per_K2_per_mol_of_atoms": 0.3, "density_g_per_cm3": 5.85, "volume_Å3_per_atom": 32.36, "magnetic_order": "none", "formation_energy_with_spin_orbit_eV_per_atom": -0.655, "band_gap_with_spin_orbit_eV": 0.0, "states_at_fermi_level_with_spin_orbit_per_eV_per_atom": 0.13, "dimensions_of_bonding": 3, "is_polar": false, "nearest_neighbours_Å": {"Ga–Sn": 2.77, "Ba–Ga": 3.41, "Ba–Sn": 3.46}, "neighbours": {"Ba1": "6 Sn (4 at 3.55 and 2 at 3.63 Å) [octahedron, angles 78 to 102°; 2 more Sn at 4.18 Å]", "Ba2": "3 Ga (2 at 3.41 and 1 at 3.86 Å), 7 Sn at 3.46 to 3.76 Å and 1 Ba at 3.82 Å [1 more Sn at 3.96 Å]", "Ga": "4 Sn (2 at 2.77, 1 at 2.81 and 1 at 2.91 Å), 3 Ba (2 at 3.41 and 1 at 3.86 Å) and 2 Ga at 3.72 Å", "Sn1": "3 Ga (2 at 2.77 and 1 at 2.91 Å) and 5 Ba (3 at 3.63 and 2 at 3.75 Å) [1 more Ba at 3.96 Å]", "Sn2": "1 Ga at 2.81 Å, 2 Sn at 2.96 Å and 5 Ba (1 at 3.46, 2 at 3.55 and 2 at 3.76 Å) [1 more Ba at 4.18 Å]"}, "lowest_mixture_of_other_formulas": [{"formula": "BaGaSn", "space_group": "P6_3/mmc", "share_of_atoms": 0.667, "formation_energy_eV_per_atom": -0.673, "structure_is_by_analogy": true}, {"formula": "BaSn2", "space_group": "P-3m1", "share_of_atoms": 0.333, "formation_energy_eV_per_atom": -0.696, "structure_is_from": "the Materials Project"}], "energy_above_that_mixture_meV_per_atom": 28}, "notes_on_the_results": {"notes": ["Another structure of this formula, one from Alexandria in space group C2/m too but with its atoms arranged differently, lies 13 meV per atom below the crystal. That structure has a formation energy of −0.666 eV per atom and 33.3 Å³ per atom, and is listed with 9 atoms in its primitive cell. On its own mesh of k-points, that structure's gap is zero in r²SCAN.", "No moments survive from a start with parallel spins.", "It has no gap, as the valence and conduction bands overlap, by at least 0.43 eV.", "With spin–orbit coupling it has no gap, as the valence and conduction bands overlap by at least 0.45 eV. Without it there is none, as they overlap by at least 0.43 eV. The two overlaps come from different k-points, so a change in them needn't all be the coupling's."]}, "run_times": {"relaxation_and_ground_state": ["The learned potential PET-MAD, first guess at the structure, which DFT may not use (9 atoms): 14 s on 4 vCPUs (Intel Xeon).", "r²SCAN single point, 2 runs (9 atoms): 13 s (120 k-points, light settings) and 14 s (36 k-points, spin-polarised) on 4 vCPUs (AMD EPYC).", "r²SCAN single point, 2 runs (9 atoms): 8 s (120 k-points, spin-polarised, light settings) and 13 s (375 k-points) on 16 vCPUs (AMD EPYC).", "r²SCAN relaxation (9 atoms, 144 k-points, 6 steps): 15 s on 16 vCPUs (AMD EPYC).", "r²SCAN single point with band energies (9 atoms, 144 k-points, bands at 229 k-points): 14 s on 16 vCPUs (AMD EPYC).", "r²SCAN single point with band energies, 2 runs (9 atoms, 144 k-points): 20 s (bands at 22 k-points) and 23 s (bands at 27 k-points) on 4 vCPUs (AMD EPYC).", "r²SCAN single point with density of states (9 atoms, 81 k-points, 648-point k-mesh for the density of states): 12 s on 16 vCPUs (AMD EPYC).", "r²SCAN+SOC single point with density of states (9 atoms, 81 k-points, 648-point k-mesh for the density of states): 42 s on 16 vCPUs (AMD EPYC).", "r²SCAN+SOC single point with band energies (9 atoms, 81 k-points, bands at 12 k-points): 14 s on 16 vCPUs (AMD EPYC).", "Together these used 37 vCPU-minutes."]}}